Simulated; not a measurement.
{"formula": "CuSb(PO4)2", "space_group": "P2_1/m", "property": "electronic permittivity and Born charges", "method": {"name": "HSE06 perturbation theory, with the ions held, on the structure from r²SCAN, in its magnetic order and averaged over that order's domains", "program": "dft", "known_error": "In our tests of HSE06 on 15 magnetic insulators, beside four in which it gave no value or didn't finish, the electronic permittivity was typically 6% from the measured one, and no crystal's mean error was much over 10%, except in two compounds of Eu, whose values were 20 and 51% too high."}, "notes": ["The indices and the reflectance, at normal incidence, hold well below the gap and above the vibrations, and the polarisability is by Clausius and Mossotti's relation. A single permittivity is a mean over directions, and the single index and the reflectance follow from the mean electronic permittivity. The principal indices are listed lowest first, and the birefringence is their spread.", "Tensors have x along a and y in the plane of a and b, and a Born tensor is that of the atom at its site's listed position, with a row for each direction of the field. An element's sites are numbered in the structure's order.", "The structure's stability wasn't tested in HSE06.", "The values leave out spin–orbit coupling.", "The remaining notes are on the crystal's structure and ground state.", "r²SCAN binds monovalent Cu in oxides too weakly against divalent Cu and the metal, by about 0.1 eV for each Cu atom in our test against measurement. So it makes Cu₂O unstable against CuO and Cu, though the real one is stable.", "r²SCAN can choose the wrong magnetic order, or give one to a crystal that really has none."], "caution": "Some of these results are doubtful; see the notes after them.", "values": {"electronic_permittivity": 5.14, "refractive_index": 2.27, "principal_refractive_indices": [1.868, 1.947, 2.853], "birefringence": 0.985, "reflectance_below_the_gap": 0.15, "electronic_polarisability_Å3_per_formula_unit": 20.4, "electronic_permittivity_tensor": [[3.51, 0, -0.07], [0, 8.14, 0], [-0.07, 0, 3.77]], "born_charges_e": [{"site": "Cu", "mean": 2.42, "tensor": [[2.0, 0, 0.01], [0, 2.73, 0], [0.46, 0, 2.51]]}, {"site": "Sb", "mean": 4.85, "tensor": [[4.64, 0, -0.26], [0, 5.36, 0], [-0.15, 0, 4.53]]}, {"site": "P1", "mean": 3.73, "tensor": [[2.67, 0, -0.2], [0, 4.93, 0], [0.54, 0, 3.6]]}, {"site": "P2", "mean": 3.93, "tensor": [[4.23, 0, 0.73], [0, 2.82, 0], [-0.6, 0, 4.73]]}, {"site": "O1", "mean": -1.97, "tensor": [[-2.99, 0, 1.02], [0, -0.86, 0], [1.46, 0, -2.06]]}, {"site": "O2", "mean": -1.53, "tensor": [[-1.81, 0, -0.51], [0, -1.24, 0], [-0.69, 0, -1.53]]}, {"site": "O3", "mean": -1.63, "tensor": [[-1.36, 0, 0.4], [0, -0.99, 0], [0.16, 0, -2.55]]}, {"site": "O4", "mean": -1.89, "tensor": [[-1.24, 0, -0.22], [0, -1.01, 0], [-0.01, 0, -3.41]]}, {"site": "O5", "mean": -2.01, "tensor": [[-1.27, 0.13, 0.28], [-0.12, -3.65, 0.99], [0.25, 0.31, -1.12]]}, {"site": "O6", "mean": -1.94, "tensor": [[-1.8, 0, -0.76], [-0.17, -2.22, 0.17], [-0.83, 0.05, -1.8]]}]}, "structure": {"cell": {"a": 4.844, "b": 6.211, "c": 9.862, "beta": 95.55}, "sites": [["Cu", "2e", 0.1328, 0.25, 0.2084], ["Sb", "2e", 0.4215, 0.25, 0.7051], ["P", "2e", 0.645, 0.25, 0.4067], ["P", "2e", 0.898, 0.25, 0.9026], ["O", "2e", 0.2037, 0.25, 0.8751], ["O", "2e", 0.3304, 0.25, 0.3822], ["O", "2e", 0.7238, 0.25, 0.562], ["O", "2e", 0.8744, 0.25, 0.0534], ["O", "4f", 0.2244, 0.5538, 0.661], ["O", "4f", 0.2698, 0.5601, 0.1729]], "relaxed_in": "r²SCAN", "starting_structure": "a calculated one from the Alexandria database"}, "ground_state": {"method": "r²SCAN", "program": "dft", "energy_above_hull_meV_per_atom": 105, "magnetic_order": "antiferromagnetic"}, "notes_on_the_results": {"notes": ["Where the gap without exact exchange is narrow or closed, as it is here, HSE06's electronic permittivity can be far off.", "The remaining notes are on the crystal's structure and ground state.", "In its magnetic order, a distortion strains the crystal by up to 0.2% and shifts atoms by up to 0.04 Å, which is averaged out in the structure that is given.", "The ground state's band edges weren't searched for again with spin–orbit coupling, so its gap with that may be too wide.", "Without a U, the gap in r²SCAN of a compound with moments on an open d shell can be several times too narrow."]}, "run_times": {"this_property": ["HSE06 single point (48 atoms, 18 k-points, spin-polarised): 97 s on 16 vCPUs (Intel Xeon).", "HSE06 DFPT permittivity and Born charges with their ground state (48 atoms, 18 k-points, further k-points of its own for the field's response, spin-polarised): 66 min on 32 vCPUs (Intel Xeon).", "Together these used 36 vCPU-hours."]}}